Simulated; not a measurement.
{"material": "GaN with Ca on 8.33% of the cation sites and Ti on 8.33% of the cation sites, as a (0001) film at +2% biaxial strain", "wanted": "its permittivity, stiffness and piezoelectric constants", "series": ["GaN with 4 X on cation sites and 4 Ti on cation sites, in a cell of 48 formula units, as a film at +2% strain: the element X changes", "GaN with 4 Ca on cation sites and 4 Ti on cation sites, in a cell of 48 formula units, as a film: the strain changes", "GaN with 4 Ca on cation sites and 4 X on cation sites, in a cell of 48 formula units, as a film at +2% strain: the element X changes", "GaN with n Ca on cation sites and n Ti on cation sites, in a cell of 48 formula units, as a film at +2% strain: the number n changes"], "method": "Plane-wave PAW DFT in our DFT code, at 0 K, in a neutral periodic cell of 48 formula units, Ga40Ca4Ti4N48, with a smooth cutoff centred at 570 eV (510 in HSE06). Structures were searched with the learned potential PET-MAD, and relaxed on the forces of r²SCAN+rVV10. The cations are in one fixed quasi-random arrangement. The film is a bulk cell with no surfaces, whose plane is held at this strain from the same composition's stress-free wurtzite phase (positive is tensile). Its height is free. Values in r²SCAN, PBEsol and LDA are each relaxed again in that functional, on its own lattice. Gaps are between the last filled and the first empty level on four k-points that include Γ, after a search for lower electronic states, and HSE06's are on the r²SCAN+rVV10 structures. Optical permittivities and Born charges are by perturbation theory, on k-points that our DFT code refines. The ions' harmonic response, the stiffness and the Berry phases are by finite differences on a shifted 2×2×2 k-mesh.", "definitions": "Permittivities are relative and at fixed strain, stiffnesses are at fixed field, and piezoelectric constants are the proper ones. All are those of one domain, with no part from moving walls, hopping defects or a change of phase. Axis 3 is c, from a cation to the anion that it bonds along c, and the tensors are averaged about it. d33f = e33/C33 and e31f = e31 − e33·C13/C33 are a clamped film's, kt² = e33²/(e33² + ε₀·ε33·C33), and the sound speed is the longitudinal one at open circuit. Stiffnesses are the slopes of the stress in the strained state, and C13 is that of σ3. The effective polar frequency is that at which one vibration with all the Born charges' strength would give the ions' part of the permittivity. The shifts are means along axis 3, for a field or a strain along it, and linearity is tested only there. Coordinations are Hoppe's effective ones.", "known_errors": ["Mean errors of r²SCAN+rVV10 against measurements at room temperature, with marks that were set beforehand: undoped wurtzites' stiffness, 5% on 15 values (mark 10%); undoped wurtzites' piezoelectric constants, 17% on 6 values (mark 20%); undoped wurtzites' static permittivity, 8% on 5 values (mark 15%); d33 in wurtzite alloys other than AlScN, 57% on 4 values (mark 30%), which misses; their gain in d33, 37% on 6 changes with doping (mark 50%); wurtzites' optical permittivity, 12% on 11 values (mark 10%) and 37% on 5 changes with doping (mark 50%), which misses.", "For GaN alone, the sizes were off by these amounts: static permittivity +0 to +1% (2 values); stiffness −2 to +5% (5 values); optical permittivity +1% (1 value).", "Most alloys' measured values are films' or resonators', and laboratories differ by up to about half, so that error may not all be the method's. Strained films, GaN's piezoelectric constants and hosts other than AlN, GaN and ZnO weren't checked against measurements.", "Against denser k-meshes, in three alloys, the semilocal permittivities, stiffnesses and e33 moved by 0.2% at most, and the shears' e by under 2%.", "In 8 polar cells VASP, along our DFT code's patterns of shifts, differed on average by 12.6% in the ions' part of ε33, 1.2% in e33 and 0.3% in C33.", "In 12 nitride alloys, the standard deviation between two or three quasi-random arrangements was 0 to 8% in e33, 1 to 12% in d33f and 0 to 5% in ε33."], "phases": {"wurtzite": {"static_permittivity_33": {"r²SCAN+rVV10": 13.31, "r²SCAN": 13.4, "PBEsol": 14.3, "LDA": 13.78}, "static_permittivity_11": {"r²SCAN+rVV10": 11.36, "r²SCAN": 11.48, "PBEsol": 12.08, "LDA": 11.64}, "optical_permittivity_33": {"r²SCAN+rVV10": 6.04, "r²SCAN": 6.03, "PBEsol": 6.65, "LDA": 6.48}, "optical_permittivity_11": {"r²SCAN+rVV10": 5.92, "r²SCAN": 5.9, "PBEsol": 6.46, "LDA": 6.31}, "e33_C_per_m2": {"r²SCAN+rVV10": 1.46, "r²SCAN": 1.4, "PBEsol": 1.47, "LDA": 1.53}, "e31_C_per_m2": {"r²SCAN+rVV10": -0.18, "r²SCAN": -0.13, "PBEsol": -0.17, "LDA": -0.22}, "e15_C_per_m2": {"r²SCAN+rVV10": -0.18, "r²SCAN": -0.15, "PBEsol": -0.17, "LDA": -0.2}, "d33f_pm_per_V": {"r²SCAN+rVV10": 5.32, "r²SCAN": 5.14, "PBEsol": 5.71, "LDA": 5.57}, "e31f_C_per_m2": {"r²SCAN+rVV10": -0.7, "r²SCAN": -0.62, "PBEsol": -0.7, "LDA": -0.79}, "thickness_coupling_kt2_percent": {"r²SCAN+rVV10": 6.2, "r²SCAN": 5.7, "PBEsol": 6.2, "LDA": 6.5}, "C33_GPa": {"r²SCAN+rVV10": 274, "r²SCAN": 272, "PBEsol": 257, "LDA": 274}, "C11_GPa": {"r²SCAN+rVV10": 278, "r²SCAN": 275, "PBEsol": 263, "LDA": 281}, "C12_GPa": {"r²SCAN+rVV10": 111, "r²SCAN": 106, "PBEsol": 104, "LDA": 114}, "C13_GPa": {"r²SCAN+rVV10": 99, "r²SCAN": 95, "PBEsol": 94, "LDA": 102}, "C44_GPa": {"r²SCAN+rVV10": 86, "r²SCAN": 86, "PBEsol": 80, "LDA": 84}, "sound_speed_along_c_km_per_s": {"r²SCAN+rVV10": 7.33, "r²SCAN": 7.31, "PBEsol": 7.11, "LDA": 7.25}, "gap_eV": {"r²SCAN+rVV10": 2.02, "r²SCAN": 2.02, "PBEsol": 1.62, "LDA": 1.72, "HSE06": 2.92}, "lattice_constants_A": {"r²SCAN+rVV10": [3.304, 5.13], "r²SCAN": [3.311, 5.145], "PBEsol": [3.307, 5.136], "LDA": [3.276, 5.087]}, "what_explains_them_in_r²SCAN+rVV10": {"c_over_a": 1.553, "mean_u": 0.3865, "least_and_most_buckling_of_a_column_A": [0.37, 0.65], "volume_per_cation_site_A3": 24.24, "density_g_per_cm3": 5.441, "by_element": {"Ga": {"coordination": 3.9, "bond_A": 1.966, "bader_charge_e": 1.64, "born_charge_11_33_e": [2.72, 2.82], "shift_against_N_pm_per_MV_per_cm": 0.3, "shift_against_N_pm_per_percent_of_strain": 0.96}, "Ca": {"coordination": 4.0, "bond_A": 2.279, "bader_charge_e": 1.46, "born_charge_11_33_e": [2.14, 2.46], "shift_against_N_pm_per_MV_per_cm": 0.32, "shift_against_N_pm_per_percent_of_strain": 2.55}, "Ti": {"coordination": 3.9, "bond_A": 1.955, "bader_charge_e": 2.05, "born_charge_11_33_e": [3.53, 4.11], "shift_against_N_pm_per_MV_per_cm": 0.48, "shift_against_N_pm_per_percent_of_strain": 1.91}, "N": {"coordination": 3.8, "bond_A": 1.971, "bader_charge_e": -1.66, "born_charge_11_33_e": [-2.74, -2.9]}}, "mean_stress_in_the_plane_GPa": 6.8, "effective_polar_frequency_11_33_per_cm": [500, 458], "ions'_part_of_the_permittivity_33": {"linear": 7.27, "between fields of ±1 MV/cm": 7.27}, "with_the_ions_clamped": {"e33_C_per_m2": -0.8, "C33_GPa": 383}, "ions'_part_of_e33_C_per_m2": {"linear": 2.25, "between strains of ±0.5%": 2.25}}}}, "changes": {"from": "GaN with Ca on 8.33% of the cation sites and Ti on 8.33% of the cation sites, as a (0001) film at 0% biaxial strain", "the wurtzite phase's static permittivity along c": {"r²SCAN+rVV10": 0.3, "r²SCAN": 0.26, "PBEsol": 0.36, "LDA": 0.39, "methods_agree_on_the_sign": "yes"}, "the wurtzite phase's e33, in C/m²": {"r²SCAN+rVV10": 0.32, "r²SCAN": 0.31, "PBEsol": 0.32, "LDA": 0.34, "methods_agree_on_the_sign": "yes"}, "the wurtzite phase's d33 with its plane clamped, in pm/V": {"r²SCAN+rVV10": 1.6, "r²SCAN": 1.54, "PBEsol": 1.72, "LDA": 1.7, "methods_agree_on_the_sign": "yes"}, "the wurtzite phase's thickness coupling kt², in %": {"r²SCAN+rVV10": 2.6, "r²SCAN": 2.4, "PBEsol": 2.6, "LDA": 2.7, "methods_agree_on_the_sign": "yes"}, "the wurtzite phase's C33, in GPa": {"r²SCAN+rVV10": -33, "r²SCAN": -31, "PBEsol": -31, "LDA": -35, "methods_agree_on_the_sign": "yes"}}, "r²SCAN+rVV10_structure_of_the_wurtzite_phase": {"cell_A": [[9.911, 0.0, 0.0], [0.0, 11.444, 0.0], [0.0, 0.0, 10.261]], "fractional_positions": {"Ga": "0.0004 0.9987 0.0003; 0.1658 0.2473 0.9969; 0.0014 0.1649 0.2507; 0.1600 0.4092 0.2523; 0.9977 0.9991 0.5024; 0.1646 0.2518 0.5027; 0.9976 0.1673 0.7501; 0.1619 0.4116 0.7475; 0.0038 0.5004 0.9973; 0.1616 0.7527 0.0050; 0.9984 0.6665 0.2556; 0.1601 0.9195 0.2519; 0.9976 0.5008 0.5048; 0.1552 0.7537 0.5020; 0.9985 0.6683 0.7501; 0.1613 0.9187 0.7545; 0.3306 0.9959 0.0010; 0.5004 0.2562 0.0021; 0.3320 0.1717 0.2470; 0.5021 0.4099 0.2559; 0.4999 0.2462 0.4994; 0.3335 0.1574 0.7536; 0.3302 0.4957 0.0133; 0.4997 0.7477 0.0034; 0.5076 0.9233 0.2544; 0.5091 0.7527 0.4992; 0.4969 0.9139 0.7506; 0.8331 0.2552 0.9963; 0.6665 0.1632 0.2537; 0.6711 0.9974 0.5073; 0.8345 0.2464 0.5006; 0.6671 0.1685 0.7471; 0.8372 0.4194 0.7512; 0.6652 0.5007 0.9981; 0.8399 0.7486 0.9987; 0.8327 0.9224 0.2554; 0.6746 0.5018 0.5017; 0.8374 0.7530 0.5027; 0.6757 0.6715 0.7490; 0.8415 0.9145 0.7505", "Ca": "0.3323 0.0044 0.4909; 0.5012 0.4109 0.7402; 0.3314 0.6689 0.7582; 0.6668 0.0031 0.9804", "Ti": "0.3302 0.6678 0.2356; 0.3266 0.4985 0.4840; 0.8356 0.4149 0.2467; 0.6710 0.6679 0.2480", "N": "0.9971 0.0025 0.1911; 0.1625 0.2495 0.1873; 0.0002 0.1663 0.4411; 0.1545 0.4168 0.4398; 0.9993 0.0054 0.6922; 0.1651 0.2466 0.6941; 0.9971 0.1673 0.9421; 0.1683 0.4154 0.9424; 0.9991 0.4994 0.1922; 0.1609 0.7499 0.1983; 0.9954 0.6620 0.4429; 0.1422 0.9073 0.4343; 0.0013 0.4996 0.6942; 0.1455 0.7610 0.6879; 0.0037 0.6629 0.9440; 0.1641 0.9160 0.9491; 0.3331 0.0002 0.1988; 0.5035 0.2490 0.1939; 0.3300 0.1969 0.4297; 0.5080 0.4197 0.4485; 0.3281 0.9941 0.7106; 0.4969 0.2219 0.6819; 0.3346 0.1668 0.9472; 0.4955 0.4238 0.9652; 0.3300 0.4956 0.2131; 0.5049 0.7492 0.2004; 0.3320 0.6703 0.4316; 0.5233 0.9077 0.4383; 0.3076 0.4910 0.6581; 0.5222 0.7554 0.6838; 0.3293 0.6624 0.9901; 0.4769 0.8999 0.9391; 0.6706 0.0021 0.2020; 0.8342 0.2526 0.1934; 0.6695 0.1658 0.4438; 0.8360 0.4143 0.4334; 0.6722 0.9989 0.7028; 0.8347 0.2543 0.6897; 0.6662 0.1976 0.9323; 0.8362 0.4224 0.9454; 0.6696 0.5002 0.1976; 0.8343 0.7504 0.1947; 0.6744 0.6646 0.4324; 0.8346 0.9165 0.4460; 0.6914 0.5125 0.6857; 0.8377 0.7514 0.6911; 0.6687 0.6669 0.9465; 0.8576 0.9030 0.9363"}}, "run_times": ["one phase's search with PET-MAD, and its r²SCAN+rVV10 relaxations in our DFT code, 2 runs (96 atoms): 123 to 170 s each on 8 vCPUs (AMD EPYC).", "one phase's r²SCAN+rVV10 relaxations in our DFT code as a clamped film, with starts and steps from PET-MAD (96 atoms): 206 s on 8 vCPUs (AMD EPYC).", "r²SCAN+rVV10 relaxations and responses to fields and strains, for 1 phase, in our DFT code (96 atoms): 4,425 s on 16 vCPUs (Intel Xeon).", "the phases relaxed again in r²SCAN, in our DFT code, with steps from PET-MAD (96 atoms): 184 s on 8 vCPUs (Intel Xeon).", "r²SCAN relaxations and responses to fields and strains, for 1 phase, in our DFT code (96 atoms): 82 s on one H100.", "the phases relaxed again in PBEsol, in our DFT code, with steps from PET-MAD (96 atoms): 139 s on 8 vCPUs (Intel Xeon).", "PBEsol relaxations and responses to fields and strains, for 1 phase, in our DFT code (96 atoms): 2,387 s on 16 vCPUs (Intel Xeon).", "the phases relaxed again in LDA, in our DFT code, with steps from PET-MAD (96 atoms): 213 s on 8 vCPUs (Intel Xeon).", "LDA relaxations and responses to fields and strains, for 1 phase, in our DFT code (96 atoms): 62 s on one H100.", "HSE06 single points in our DFT code, with a search for lower electronic states (96 atoms): 13 s on one H100."]}